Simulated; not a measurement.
{"molecule": "MoBr(CO)", "what": "The cross section and rate for the ionisation of bromo(carbonyl)molybdenum by electrons, with its polarisability, in the gas", "formula": "CBrMoO", "ligands": {"CO": "carbonyl"}, "about": "Each species is calculated as one molecule in vacuum, in its lowest form found. Molecules are chosen to fill series, and some have never been made.", "series": ["The ions of MBr(CO), in the gas", "The ions of Mo(CO)X, in the gas", "The ions of MoBrₙ(CO), in the gas", "The ions of MoBr(CO)ₙ, in the gas"], "method": {"structure": "The lowest form found of the neutral, a sextet, from starts that the learned potential OrbMol-v2 proposed. It was relaxed in ωB97X-D3(BJ), in PySCF.", "cross_section": "The binary-encounter-Bethe (BEB) model of Kim and Rudd (Phys. Rev. A 50, 3954), a formula with no fitted constant, on the binding and kinetic energies of Hartree–Fock orbitals from PySCF 2.15.1. Those are in def2-TZVP. The level with the largest share (97%) of the orbital that ωB97X-D3(BJ)'s ion lacks is moved to ωB97M-V's vertical ionisation energy, as is any that lies above that, and the others keep Hartree–Fock's energies, which are often too deep. The rates depend strongly on those levels, so they're rougher than the peak. It's the total over all the ions that a collision gives, but leaves out excitation followed by autoionisation. Orbitals of like energies are listed together. Atoms beyond Ne have that basis uncontracted, and SBKJC core potentials, after Huo and Kim (Chem. Phys. Lett. 319, 576). Ionisation from those cores is left out.", "on_G₀W₀'s_levels": "The same sum, on ωB97X-D3(BJ)'s orbitals in that basis, with their binding energies from PySCF's G₀W₀ (density-fitted, by analytic continuation), and with no level moved. Each estimates a band of the photoelectron spectrum, without spin–orbit coupling, though beyond about 20 eV a real band often breaks up into satellites. Levels that DFT puts deeper than 40 eV only keep DFT's energies, and are marked so. A level's make-up is Löwdin's, in the free atoms' orbitals. Each spin has levels of its own, which only roughly stand for the ion's multiplets.", "dipole_and_polarisability": "ωB97M-V without its VV10 term, in PySCF, with all electrons in x2c-TZVPPall and diffuse functions. The polarisability is the electronic part alone, from the dipole in small static fields."}, "checks_against_measurements": ["On 1 measured peak cross section of a transition metal's compound, BEB on Hartree–Fock's levels is off by 0.30 Å² (2.0%), but that is too few to judge. BEB on G₀W₀'s levels is off by 9.7%.", "The rates, and the cross sections away from the peak, aren't checked.", "On 23 measured first photoelectron bands of transition metals' compounds (mostly closed shells), G₀W₀ is off by a mean of 0.25 eV (2.6%) and at most 0.7 eV, which passes the limit of 5% that was set beforehand. Their deeper levels aren't checked.", "On 16 measured polarisabilities (of hydrides, halides, three metallocenes and OsO4), ωB97M-V is off by a mean of 0.31 Å³ (3.6%), which passes the limit of 6% that was set beforehand, as do its trends. It had no case like this one, so this counts as unchecked."], "vertical_ionisation_energy_eV": {"ωB97M-V": 8.25, "PBE0-D3(BJ)": 8.4, "r²SCAN-D4": 8.54, "B2GP-PLYP-D3(BJ)": 8.32, "CCSD(T)": 8.41}, "Hartree–Fock_orbitals_[binding_eV,kinetic_eV,electrons]": [[9.2, 29.5, 1, "moved to the ionisation energy"], [9.4, 30.2, 2], [10.4, 17.1, 2], [11.2, 52.4, 2], [11.4, 20.9, 1], [11.7, 25.7, 1], [11.8, 35.7, 2], [18.1, 50.1, 3], [18.7, 45.3, 1], [19.1, 55.1, 2], [23.1, 70.4, 2], [26.4, 13.9, 2], [42.4, 78.2, 2], [45.8, 51.3, 2], [46.8, 49.8, 1], [53.6, 49.2, 3], [78.3, 33.1, 1], [84.0, 32.2, 1], [310.7, 436.2, 2], [563.5, 794.5, 2]], "BEB_cross_section_Å²": {"10 eV": 0.287, "12 eV": 1.21, "15 eV": 3.19, "20 eV": 5.76, "30 eV": 9.11, "50 eV": 11.5, "70 eV": 11.9, "100 eV": 11.5, "200 eV": 9.02, "500 eV": 5.3, "1000 eV": 3.21}, "its_peak": {"eV": 69, "Å²": 11.9}, "BEB_rate_coefficient_for_Maxwellian_electrons_m³_per_s": {"kT = 2 eV": {"value": 6.1e-16, "with_the_methods'_highest_and_lowest_ionisation_energies": [5.7e-16, 6.1e-16]}, "kT = 3 eV": {"value": 4.1e-15, "with_the_methods'_highest_and_lowest_ionisation_energies": [4e-15, 4.1e-15]}, "kT = 5 eV": {"value": 2.2e-14, "with_the_methods'_highest_and_lowest_ionisation_energies": [2.2e-14, 2.2e-14]}, "kT = 10 eV": {"value": 9.8e-14, "with_the_methods'_highest_and_lowest_ionisation_energies": [9.7e-14, 9.8e-14]}}, "on_G₀W₀'s_levels": {"G₀W₀_levels_[binding_eV,kinetic_eV,electrons,make-up]": [[8.6, 31.8, 1, "49% Mo 4d, 39% Mo 5s"], [8.8, 39.0, 2, "44% Mo 4d, 40% Br 4p"], [9.4, 52.2, 2, "99% Mo 4d"], [10.1, 17.7, 2, "93% Br 4p"], [10.8, 27.8, 2, "58% Br 4p, 39% Mo 4d"], [10.9, 22.2, 1, "87% Br 4p"], [11.2, 25.0, 1, "78% Br 4p"], [15.8, 47.2, 1, "31% C 2s, 28% C 2p"], [16.4, 48.0, 1, "26% C 2p, 26% C 2s"], [16.7, 53.6, 2, "67% O 2p, 30% C 2p"], [17.1, 54.7, 2, "68% O 2p, 28% C 2p"], [19.9, 69.6, 2, "54% O 2p, 20% O 2s"], [22.8, 14.1, 2, "92% Br 4s"], [36.0, 79.3, 2, "57% O 2s"], [43.3, 50.5, 3, "99% Mo 4p", "DFT's"], [46.7, 49.8, 3, "99% Mo 4p", "DFT's"], [70.8, 33.2, 1, "98% Mo 4s", "DFT's"], [73.5, 32.9, 1, "98% Mo 4s", "DFT's"], [283.7, 435.4, 2, "99% C 1s", "DFT's"], [526.3, 793.7, 2, "100% O 1s", "DFT's"]], "BEB_cross_section_Å²": {"10 eV": 0.396, "12 eV": 1.74, "15 eV": 3.92, "20 eV": 6.85, "30 eV": 10.6, "50 eV": 13.2, "70 eV": 13.5, "100 eV": 12.9, "200 eV": 10.1, "500 eV": 5.9, "1000 eV": 3.57}, "its_peak": {"eV": 66, "Å²": 13.5}, "BEB_rate_coefficient_for_Maxwellian_electrons_m³_per_s": {"kT = 2 eV": 7.9e-16, "kT = 3 eV": 5.2e-15, "kT = 5 eV": 2.7e-14, "kT = 10 eV": 1.2e-13}, "agreement": "Its first level, at 8.64 eV, is 3% above ωB97M-V's vertical ionisation energy without its spin–orbit shift. Its peak is 14% above that on Hartree–Fock's levels, and its rate at kT = 3 eV is 26% above theirs."}, "in_ωB97M-V": {"dipole_moment_D": 3.63, "mean_polarisability_Å³": 13.1}, "atoms_in_ωB97X-D3(BJ)_Å": "Mo 0.000 0.000 0.000; Br 1.578 -1.630 0.941; C -1.356 1.399 -0.803; O -2.086 2.152 -1.236", "run_times": ["ωB97X-D3(BJ) relaxations of a neutral species, with its vibrations, and its single points in four functionals and with spin–orbit coupling, and its ions at that structure, its Hartree–Fock orbitals and its dipole in small fields, in PySCF (4 atoms): 1,312 s on 4 vCPUs (AMD EPYC).", "ωB97X-D3(BJ) single points of a neutral and its cation, with the neutral's Hartree–Fock orbitals and G0W0 levels, in PySCF (4 atoms): 100 s on 4 vCPUs (Intel Xeon)."]}